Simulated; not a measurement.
{"property": "binding of a point defect to a dislocation", "host": "CdTe", "host_structure": "zinc-blende", "dislocation": "Frank partial of interstitial type", "burgers_vector": "1/3⟨111⟩, 3.79 Å long", "line": "⟨110⟩", "fault_plane": "{111}", "core": "Cd core", "form": "a bonding that the learned potential proposed", "defect": "interstitial Cu", "series": ["Interstitials at the Frank partial of interstitial type (Cd core) in CdTe, by defect", "Interstitial Cu at the dislocations of CdTe, by dislocation"], "definition": "The defect's energy in the perfect crystal less that at its best place found at the core, each over the same cell without it, so that a positive value means attraction. The defect is defined by the atoms added and removed, and may take any shape. The main value has the Fermi level 65% of the way up each method's own gap, which is about as near to the middle as the clean cores stay neutral in HSE06, and on each side the charge that HSE06 makes stable there, among those found. The cores' own bands keep their filling.", "cell": "A periodic cell of 624 atoms, 18.5 Å long along the line, has two straight dislocations of opposite sign, joined by a ribbon of extrinsic stacking fault. Each lies 24 Å from the nearest other, and the cell was strained to cancel its mean stress, except along the line. The two cores are chemically unlike, and can carry opposite charges, which shifts each one's electrostatic potential. One dislocation takes the defect.", "method": "Plane-wave PAW DFT in our DFT code, at 0 K, with no vibrations or spin–orbit coupling. Every run has a cutoff of 330 eV (the middle of its fade, and below the program's default for many elements), with our DFT code's larger frozen core for Cd and Te, and Gaussian smearing of 0.01 eV. r²SCAN relaxed the structures, at its own lattice. The values in HSE06 and a dielectric-dependent r²SCAN hybrid (13.3% exact exchange, which is 1/ε∞ in r²SCAN) are single points on those. Each supercell's energy follows our DFT code's search for lower electronic states, magnetic ones included. The exceptions are these runs, which lacked the memory for it, and began from r²SCAN's moments, or had no spin where it had none: HSE06 at the core, at the charge 0 and −1. Of those, each open shell was also run with its total moment 2 μB higher, and where possible lower, and takes the lowest energy. The reference is a perfect supercell of 576 atoms with the same length along the line. Forces are under 0.02 eV/Å, at the k-point (¼, ¼, ¼). Charged cells have Kumagai and Oba's correction, with r²SCAN's static permittivity (a mean of 10.7), and the two cells are aligned by the potential at the atoms farthest from the cores. A charge counts only where our own test finds its carriers bound to the defect, and not spread through the cell or along a core. A carrier that only a hybrid's own relaxation would trap is missed.", "search": "At the core the learned potential PET-MAD made 96 relaxations, from unlike hollows and other places and from random leaps. At each charge of the main search another learned potential relaxed 76 starts. In 192 more in all, the interstitial had changed places with a near atom. DFT relaxed 40 structures: the lowest of those, and at other charges its own lowest and some with a bond opened. The perfect crystal was searched likewise, with 10 in DFT.", "known_errors": "This kind of calculation missed its small check against measurements. In Si, r²SCAN binds neutral O 44% and neutral B 90% more strongly than measured, and neutral Au 53% more weakly, though measurements average over sites. A weaker check of sites, mostly against images of nitride alloys, passed with 9 of 10: in eight cases in GaN, AlN and diamond (four from one experiment) r²SCAN puts the solute on the observed side of the core, as its size alone would, and in GaN it picks the dislocation that gathers more Al, but not the one that gathers more Mg. Binding energies in other hosts, and the charge levels, are unchecked. In 15 repeats, a cell with 1.8 times the atoms changed r²SCAN's binding by 0.025 eV (3%) on average, and by up to 0.08 eV (20%) for a charged dopant in GaAs. In 5, a longer line changed it by 0.016 eV (1%) on average. In 29 random cases, two searches from different seeds, one twice as wide and neither with exchanges of atoms, gave main values within 0.05 eV in 25. For a vacancy and an interstitial in SiC they differed by 0.6 and 0.7 eV (19 and 66%). In 6 cases the energy at some charge differed by over 0.1 eV, so the other charges and the levels are less sure. On 67 bindings in 14 semiconductors, r²SCAN in VASP differed by 0.024 eV (2%) on average, and at most by 0.18 eV (43%), for Cu in InP. That leaves out five in which VASP ended in another spin state, and those in which it gave no value. In 58 tests of r²SCAN, PBEsol and RPBE on small cells, these settings gave forces within 0.5% of those at 600 eV with the default cores.", "doubts": ["A charged defect's binding here includes the electrostatic potential of a charged line, which depends on the distance to the other core, and in a real crystal on its screening."], "charge": {"at_the_core": 1, "in_the_perfect_crystal": 1}, "binding_energy_eV": {"r²SCAN": 0.72, "HSE06": 0.58, "dielectric-dependent r²SCAN hybrid": 0.64}, "agreement": "All find attraction. They span 0.14 eV, or 22% of their mean size.", "by_charge": {"+3": {"r²SCAN at the core": "3 Te + 1 Cd at 2.51–2.71 Å, 0.0 μB, but not stable while the clean core is neutral, so the core itself may hold these carriers", "r²SCAN in the perfect crystal": "leaves holes in a band"}, "+2": {"r²SCAN at the core": "3 Te + 1 Cd at 2.51–2.71 Å, 1.0 μB, but not stable while the clean core is neutral, so the core itself may hold these carriers", "r²SCAN in the perfect crystal": "not calculated"}, "+1": {"r²SCAN at the core": "2 Te + 3 Cd at 2.50–2.76 Å, 0.0 μB", "r²SCAN in the perfect crystal": "3 Te + 3 Cd at 2.64–2.92 Å, 0.0 μB", "binding_eV": {"r²SCAN": 0.72, "HSE06": 0.58}}, "0": {"r²SCAN at the core": "2 Te + 3 Cd at 2.59–2.79 Å, 1.0 μB, but not stable while the clean core is neutral, so the core itself may hold these carriers", "r²SCAN in the perfect crystal": "leaves electrons in a band"}, "−1": {"r²SCAN at the core": "2 Te + 3 Cd at 2.55–2.70 Å, 0.0 μB, but not stable while the clean core is neutral, so the core itself may hold these carriers", "r²SCAN in the perfect crystal": "leaves electrons in a band"}, "−3": {"r²SCAN at the core": "changes the other dislocation's bonds, probably by passing carriers to it", "r²SCAN in the perfect crystal": "not calculated"}}, "charge_levels": {"about": "Transitions between the charges that count, in eV above the perfect crystal's valence edge, so with no shallow, hydrogen-like ones. HSE06 has only the charges that r²SCAN makes stable, or nearly so, in or near its gap, at the core or in the crystal. The core's are given only within the window in which the clean core stays neutral, as judged by the clean array's bands and by opening or forming a bond to trap two carriers, with like trials of one.", "r²SCAN": {"crystal's_gap": 1.17, "in_the_perfect_crystal": "none found", "window": [0.67, 1.15], "at_the_core": "none found", "binding_eV_with_the_Fermi_level_at_the_window's_ends": [0.72, 0.72]}, "HSE06": {"crystal's_gap": 1.52, "in_the_perfect_crystal": "none found", "window": [0.93, 1.49], "at_the_core": "none found", "binding_eV_with_the_Fermi_level_at_the_window's_ends": [0.58, 0.58]}}, "by_place": {"about": "r²SCAN's binding at each unlike place that it relaxed, with the charge +1 there and in the perfect crystal.", "columns": ["x from the core's middle (Å)", "y", "the clean site's volume (% over the crystal's)", "nearest atoms", "binding (eV)"], "rows": [[1.4, 1.4, -3.9, "2 Te + 3 Cd at 2.50–2.76 Å", 0.72], [0.0, 4.7, -1.0, "3 Te + 1 Cd at 2.51–2.74 Å", 0.71], [-0.1, -1.1, 0.3, "3 Cd + 3 Te at 2.61–2.93 Å", 0.66], [0.1, -1.1, -1.1, "2 Cd + 2 Te at 2.58–2.65 Å", 0.62], [-0.1, -3.3, 0.6, "3 Te + 2 Cd at 2.58–2.84 Å", 0.26], [-0.1, -3.3, 0.6, "3 Te + 2 Cd at 2.58–3.00 Å", 0.26], [0.1, 4.8, -2.7, "3 Te + 1 Cd at 2.51–2.73 Å", 0.09], [0.0, 4.7, -1.0, "3 Te + 1 Cd at 2.52–2.76 Å", -0.05]]}, "structures_in_r²SCAN": {"about": "Of the main states. Atoms are given in Å from the guest, with z along the line, and at the core y normal to {111}. The crystal's nearest neighbours are 2.84 Å apart. An interstitial's clean site is the six nearest atoms of the clean cell. A Löwdin charge depends on its basis, and suits only a comparison of the two places.", "clean_core": {"period_ang": 4.64, "in_9.27_ang_of_line": {"rings_of_3_4_5_or_7_atoms": {"5": 2, "7": 4}, "atoms_without_their_four_usual_neighbours": {"Cd bonded to 1 Cd and 2 Te": 4}}, "shortest_and_longest_bonds_ang": {"Cd–Te": [2.79, 2.97], "Cd–Cd": [2.66, 2.66]}, "least_and_greatest_bond_angle_deg": [76, 154]}, "at_the_core": {"ang_from_the_core's_middle": 2.0, "side": "the extra half-plane's (compressed)", "clean_site's_Voronoi_volume_percent_over_the_crystal's": -3.9, "electron's_potential_energy_at_the_clean_site_over_the_far_atoms'_eV": 0.21, "nearest_atoms": "2 Te + 3 Cd at 2.50–2.76 Å", "host_atoms_that_moved_over_0.3_bonds": 1, "Lowdin_charge_e": 0.37, "moment_added_to_the_cell_muB": 0.0, "charge_correction_eV": 0.05, "atoms": ["Cu 0.00 0.00 0.00", "Te 2.23 -0.89 -0.72", "Te -0.75 2.31 -0.65", "Cd -0.97 -2.26 0.91", "Cd -0.29 -0.21 2.64", "Cd -0.67 0.07 -2.68", "Cd 3.54 -0.04 1.64", "Cd 1.87 3.54 -0.69", "Cd -2.32 2.85 1.74", "Cd 2.36 -3.69 -0.74", "Cd -1.02 -2.43 -3.59", "Te -3.22 -3.15 -0.58", "Te 3.26 2.77 1.62", "Te 2.18 -0.88 3.95", "Te -0.75 2.21 3.99", "Cd 3.51 0.06 -3.04", "Te 0.88 -4.33 1.55", "Cd -2.41 2.89 -2.98", "Te -4.58 1.06 1.69"]}, "in_the_perfect_crystal": {"nearest_atoms": "3 Te + 3 Cd at 2.64–2.92 Å", "host_atoms_that_moved_over_0.3_bonds": 0, "Lowdin_charge_e": 0.5, "moment_added_to_the_cell_muB": 0.0, "charge_correction_eV": 0.06, "atoms": ["Cu 0.00 0.00 0.00", "Te 2.12 1.30 -0.90", "Te -0.52 -2.43 -0.90", "Te -1.84 1.30 1.38", "Cd 2.26 -1.60 -0.90", "Cd 0.87 2.34 1.51", "Cd -1.92 -1.60 1.51", "Te -1.88 1.33 -3.24", "Cd 0.79 2.28 -3.26", "Cd -1.89 -1.51 -3.26", "Cd -3.23 2.28 -0.95", "Te 2.18 1.31 3.77", "Te -0.51 -2.49 3.77", "Te 3.52 -2.49 1.45", "Cd 2.17 -1.54 3.76"]}}, "run_times": ["r²SCAN relaxation of the host alone in the dipole's cell, with a search for lower electronic states, in our DFT code (624 atoms): 90 s on one H100.", "a search of a defect's sites and shapes, with the learned potential PET-MAD, 2 runs (576 to 624 atoms): 210 to 708 s each on 16 vCPUs (AMD EPYC).", "r²SCAN relaxation of the defect in the dipole's cell, with a search for lower electronic states, in our DFT code, 40 runs (625 atoms): 119 to 412 s each on one H100.", "relaxations with a learned potential, and not DFT, 14 runs (577 to 625 atoms): 6 to 24 s each on one shared H100.", "r²SCAN relaxation of the host after the guest has left, in the dipole's cell, with a search for lower electronic states, in our DFT code, 8 runs (624 atoms): 97 to 180 s each on one H100.", "HSE06 single point of the defect in the dipole's cell, with a search for lower electronic states, in our DFT code, 2 runs (625 atoms): 254 to 261 s each on one H100.", "HSE06 single point of the host alone in the dipole's cell, with a search for lower electronic states, in our DFT code (624 atoms): 216 s on one H100.", "HSE06 single point of the defect in the dipole's cell, with a search for lower electronic states, in our DFT code, which lacked memory, which ended unfinished, 2 runs: 1,659 to 2,296 s each on 32 vCPUs (AMD EPYC).", "HSE06 single point of the defect in the dipole's cell, with no search for lower electronic states, in our DFT code, 2 runs (625 atoms): 62 to 122 s each on one H100.", "HSE06 single point of the defect in the dipole's cell, at another total spin and with no search for lower electronic states, in our DFT code (625 atoms): 152 s on one H100.", "r²SCAN relaxation of carriers that the clean core traps, in the dipole's cell, with a search for lower electronic states, in our DFT code, 7 runs (624 atoms): 167 to 563 s each on one H100.", "HSE06 single point of carriers that the clean core traps, in the dipole's cell, with a search for lower electronic states, in our DFT code, 2 runs (624 atoms): 215 to 216 s each on one H100.", "dielectric-dependent r²SCAN hybrid single point of the defect in the dipole's cell, with a search for lower electronic states, in our DFT code (625 atoms): 322 s on one H100.", "dielectric-dependent r²SCAN hybrid single point of the host alone in the dipole's cell, with a search for lower electronic states, in our DFT code (624 atoms): 301 s on one H100.", "r²SCAN relaxation of the host alone in the perfect supercell, with a search for lower electronic states, in our DFT code (576 atoms): 61 s on one H100.", "r²SCAN relaxation of the defect in the perfect supercell, with a search for lower electronic states, in our DFT code, 10 runs (577 atoms): 89 to 117 s each on one H100.", "HSE06 single point of the defect in the perfect supercell, with a search for lower electronic states, in our DFT code (577 atoms): 203 s on one H100.", "HSE06 single point of the host alone in the perfect supercell, with a search for lower electronic states, in our DFT code (576 atoms): 135 s on one H200.", "dielectric-dependent r²SCAN hybrid single point of the defect in the perfect supercell, with a search for lower electronic states, in our DFT code (577 atoms): 257 s on one H100.", "dielectric-dependent r²SCAN hybrid single point of the host alone in the perfect supercell, with a search for lower electronic states, in our DFT code (576 atoms): 201 s on one H200."]}